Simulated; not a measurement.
{"formula": "CdZn4Te4Se", "space_group": "Imm2", "property": "Seebeck coefficient against doping and temperature", "of": {"carriers": "electrons"}, "method": {"name": "Boltzmann equation at a constant relaxation time, on r²SCAN's bands with spin–orbit coupling and without rVV10", "program": "The DFT code and BoltzTraP2 26.3.1", "known_error": "In our only tests with gaps over 1 eV in r²SCAN, on three oxides and TiCoSb, whose gaps reach 2.2 eV, it fell short of all 14 measured coefficients, typically by a third. Our checks add no k-points between the lines that a note describes, so a value can occasionally be off by several times what they show, above all where many bands cross near an edge, as in a supercell."}, "notes": ["Each mass is that of one parabolic band with as many electrons and the same conductivity or Seebeck coefficient.", "The values without an axis are for grains of all orientations side by side.", "While one sign of carrier conducts, the coefficient depends on how the relaxation time changes with energy, and not on its length. The second set of values has scattering in proportion to the density of states, which in doped crystals missed measurements by more, nearly always falling short, and sometimes had the wrong sign.", "Doping only moves the Fermi level in the static crystal's bands, which is crude at 10²¹ per cm³. Phonon drag and polarons are left out, and whether the crystal can be so doped or so heated isn't calculated.", "The remaining notes are on the crystal's structure and ground state.", "The gap in r²SCAN+rVV10 is typically 20 to 30% too narrow, by our tests.", "With spin–orbit coupling a gap in r²SCAN+rVV10 is usually too narrow, so it needn't be nearer the real one than the gap without."], "caution": "Some of these results are doubtful; see the notes after them.", "values": {"net_doping_per_cm3": [1e+18, 1e+19, 1e+20, 1e+21], "seebeck_coefficient_microvolt_per_K": {"300 K": [-217, -74, -25, null], "600 K": [-308, -135, -57, null], "900 K": [-368, -187, -91, null]}, "seebeck_coefficient_with_scattering_by_density_of_states_microvolt_per_K": {"300 K": [-169, -39, 14, null], "600 K": [-250, -83, 15, null], "900 K": [-301, -120, 7, null]}, "seebeck_coefficient_by_axis_microvolt_per_K": {"a": {"300 K": [-217, -73, -27, null], "600 K": [-307, -134, -65, null], "900 K": [-369, -188, -105, null]}, "b": {"300 K": [-218, -74, -22, null], "600 K": [-308, -136, -48, null], "900 K": [-368, -185, -78, null]}, "c": {"300 K": [-217, -74, -26, null], "600 K": [-308, -135, -58, null], "900 K": [-368, -187, -90, null]}}, "conductivity_over_relaxation_time_1e18_per_ohm_m_s": {"300 K": [0.23, 2.1, 13, null], "600 K": [0.21, 1.9, 13, null], "900 K": [0.19, 1.8, 12, null]}, "conductivity_over_relaxation_time_by_axis_1e18_per_ohm_m_s": {"a": {"300 K": [0.23, 2.0, 12, null], "600 K": [0.21, 1.9, 12, null], "900 K": [0.19, 1.7, 12, null]}, "b": {"300 K": [0.24, 2.1, 13, null], "600 K": [0.22, 2.0, 13, null], "900 K": [0.2, 1.8, 12, null]}, "c": {"300 K": [0.24, 2.1, 13, null], "600 K": [0.21, 2.0, 13, null], "900 K": [0.19, 1.8, 12, null]}}, "undoped_seebeck_coefficient_microvolt_per_K": {"900 K": -497}, "undoped_seebeck_coefficient_with_scattering_by_density_of_states_microvolt_per_K": {"900 K": -766}, "undoped_seebeck_coefficient_by_axis_microvolt_per_K": {"a": {"900 K": -400}, "b": {"900 K": -596}, "c": {"900 K": -504}}, "undoped_conductivity_over_relaxation_time_1e18_per_ohm_m_s": {"900 K": 0.00078}, "undoped_conductivity_over_relaxation_time_by_axis_1e18_per_ohm_m_s": {"a": {"900 K": 0.00081}, "b": {"900 K": 0.00075}, "c": {"900 K": 0.00079}}, "undoped_carriers_of_each_sign_per_cm3": {"900 K": 3300000000000000.0}, "fermi_level_above_the_conduction_band_bottom_eV": {"300 K": [0.01, 0.14, 0.49, null], "600 K": [-0.05, 0.11, 0.47, null], "900 K": [-0.13, 0.08, 0.43, null]}, "conductivity_mass_in_electron_masses": {"300 K": [0.12, 0.14, 0.22, null], "600 K": [0.13, 0.15, 0.22, null], "900 K": [0.15, 0.16, 0.24, null]}, "seebeck_mass_in_electron_masses": {"300 K": [0.11, 0.12, 0.18, null], "600 K": [0.12, 0.12, 0.21, null], "900 K": [0.13, 0.13, 0.23, null]}, "highest_power_factor_over_relaxation_time_1e10_W_per_m_K2_s": {"300 K": 1.3, "600 K": 4.9, "900 K": 13}, "doping_at_that_power_factor_per_cm3": {"300 K": 3e+18, "600 K": 1e+20, "900 K": 1e+20}, "seebeck_coefficient_at_that_power_factor_microvolt_per_K": {"300 K": -135, "600 K": -58, "900 K": -89}, "with_a_coefficient_of_at_least_100_microvolt_per_K": {"highest_power_factor_over_relaxation_time_1e10_W_per_m_K2_s": {"600 K": 3.5, "900 K": 7.7}, "doping_at_that_power_factor_per_cm3": {"600 K": 1e+19, "900 K": 5e+19}, "seebeck_coefficient_at_that_power_factor_microvolt_per_K": {"600 K": -133, "900 K": -101}}, "gap_of_these_bands_eV": 1.37}, "structure": {"cell": {"a": 4.304, "b": 21.417, "c": 6.097}, "sites": [["Cd", "2a", 0, 0, 0], ["Zn", "4d", 0, 0.2029, 0.0334], ["Zn", "4d", 0, 0.4032, 0.0313], ["Te", "4d", 0, 0.1029, 0.2845], ["Te", "4d", 0, 0.3027, 0.2844], ["Se", "2b", 0, 0.5, 0.2459]], "relaxed_in": "r²SCAN+rVV10", "starting_structure": "a calculated one, made by putting other elements into a structure from the Materials Project or the Crystallography Open Database and relaxing it with the learned potential PET-OMat"}, "ground_state": {"method": "r²SCAN+rVV10", "program": "dft", "energy_above_hull_meV_per_atom": 13, "magnetic_order": "none"}, "notes_on_the_results": {"notes": ["The bands have a gap of 1.37 eV, against a gap of 1.59 eV without spin–orbit coupling.", "Within 0.3 eV of their bottom, the conduction bands have minima at Γ (one valley).", "The sums count the calculated bands' states within 1.2 eV of the band edges, with BoltzTraP2's limit on the Fermi function's argument (fd._FD_XMAX) set to 60. For the second set, our script finds the mean squared velocity at each energy in bins of 0.005 meV, on up to eight randomly shifted k-meshes.", "BoltzTraP2 interpolated the bands from 208 k-points that symmetry leaves distinct, and misses further points near the edges by about 2 meV. The crystal's lattice planes lie up to 10.7 Å apart, so each k-point near a band edge was put on a line of 16 across the zone, at right angles to those planes. As a check, the sums were repeated with lines of half as many, and with a Fourier series that is smoother from one line to the next, each time with other random shifts. That changes the given tables of Seebeck coefficients and conductivities by 3% or less, with a coefficient's size taken as at least 86 μV/K and at most 500.", "The undoped values hang on the gap, and the coefficient above all on the assumption that electrons and holes have the same relaxation time. At 900 K they hold only for a perfect crystal, since a real one's defects can outnumber so few carriers. At 300 and 600 K so few carriers cross the gap that they aren't given.", "A null Seebeck coefficient at one doping is where the Fermi level would lie over 0.5 eV beyond the gap, which wasn't calculated.", "The highest power factor is sought among the dopings of 10¹⁷ to 10²¹ per cm³ that give the coefficient the carriers' own sign, and leave the Fermi level within 0.5 eV of the gap. At 600 and 900 K it is still rising at one of those limits. At 600 and 900 K its coefficient is under 100 μV/K in size, so the carriers' own conduction of heat would leave a poor thermoelectric."]}, "run_times": {"this_property": ["r²SCAN single point, 2 runs (10 atoms): 8 s (36 k-points) and 19 s (200 k-points) on 4 vCPUs (AMD EPYC 9R45).", "r²SCAN single point with band energies, 2 runs (10 atoms, 36 k-points): 14 s (bands at 4 k-points) and 42 s (bands at 60 k-points) on 4 vCPUs (Intel Xeon).", "r²SCAN+SOC single point with band energies, 3 runs (10 atoms, 36 k-points): from 19 s (bands at 9 k-points) to 45 s (bands at 57 k-points) on 16 vCPUs (AMD EPYC), summing to 1.7 min.", "r²SCAN+SOC single point with band energies (10 atoms, 36 k-points, bands at 136 k-points): 6.0 min on 4 vCPUs (Intel Xeon).", "BoltzTraP2, band interpolation and Boltzmann transport, 3 runs (10 atoms, 14 bands): from 14 s (127 irreducible k-points) to 28 s (208 irreducible k-points) on 4 vCPUs (AMD EPYC), summing to 58 s.", "BoltzTraP2, band interpolation and search for valleys (10 atoms, 14 bands, 78 irreducible k-points): 3 s on 4 vCPUs (AMD EPYC).", "Together these used 61 vCPU-minutes."]}}